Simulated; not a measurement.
{"formula": "CeIrSi3", "space_group": "I4mm", "property": "Mössbauer parameters", "of": {"nucleus": "193Ir"}, "method": {"name": "r²SCAN", "program": "dft", "known_error": "These runs use the DFT code's usual PAW data, as the ground state did."}, "notes": ["The hyperfine field rests on the calculated magnetic order, leaves out its orbital and dipolar parts, which can be as large, and isn't given as a value. It has hardly been tested at this nucleus, and may be several times off.", "Spin–orbit coupling is left out, which can move the gradients at and beside Ce and Ir. In our tests it moved some heavy elements' by next to nothing, and Bi's in Bi₂Se₃ by over half.", "The gradients are those of the magnetic state, whose order, uneven filling of the orbitals or slight distortion can give a site a gradient or an asymmetry that the structure's symmetry forbids.", "The remaining notes are on the crystal's structure and ground state.", "r²SCAN leaves the 4f electron of trivalent Ce at the Fermi level, which can make an insulator a metal. A partly filled 4f shell has several states in r²SCAN, and a calculation can end in one that is up to 0.1 eV per atom above the lowest.", "r²SCAN can give a metal moments that are too large, or that the real one lacks, and can choose the wrong order."], "structure": {"cell": {"a": 4.238, "c": 9.822}, "sites": [["Ce", "2a", 0, 0, 0], ["Ir", "2a", 0, 0, 0.3423], ["Si", "2a", 0, 0, 0.5828], ["Si", "4b", 0, 0.5, 0.2335]], "relaxed_in": "r²SCAN", "starting_structure": "a calculated one from the Materials Project"}, "values": {"sites": {"Ir": {"isomer_shift_mm_per_s": 0.71, "quadrupole_splitting_mm_per_s": -1.59, "Vzz_1e21_V_per_m2": -10.3, "asymmetry": 0.02, "Vzz_axis": "along c (towards a neighbouring Si)", "contact_hyperfine_field_T": null}}}, "ground_state": {"method": "r²SCAN", "program": "dft", "energy_above_hull_meV_per_atom": 0, "magnetic_order": "antiferromagnetic"}, "notes_on_the_results": {"notes": ["The parameters are for atoms at rest. Velocities are for the γ ray of 73 keV. The splitting has the sign of eQVzz, for the ground level's tabulated quadrupole moment Q of +751 mb (Stone, IAEA, INDC(NDS)-0833, 2021).", "At Ir the calculation gives a contact hyperfine field of size 0.1 T.", "By Löwdin's projections in the DFT code, Ir's d orbitals hold 8.10 electrons, and dxy + dx²−y² − (dxz + dyz)/2 − dz² is −0.04, with z along the axis of Vzz. These counts move charge from anions to cations, so they compare only between sites with like neighbours, and to about 0.03 electron. A positive imbalance makes Vzz more positive, but uneven p orbitals, which aren't counted, often outweigh it.", "The isomer shift is against Ir metal, from the density at the nucleus by a straight line that is fitted to the measured shifts of 7 sites. So few sites make the known error itself unsure, and five of them are complex ions, which we calculated in salts of our own choice."]}, "run_times": {"this_property": ["r²SCAN single point with electric field gradients (10 atoms, 2,304 k-points, spin-polarised): 3.9 min on 16 vCPUs (Intel Xeon).", "r²SCAN single point with electric field gradients on a coarser k-mesh as a check (10 atoms, 1,152 k-points, spin-polarised): 3.6 min on 16 vCPUs (Intel Xeon).", "r²SCAN single point (10 atoms, 576 k-points, spin-polarised): 2.1 min on 16 vCPUs (AMD EPYC).", "Together these used 2.6 vCPU-hours."]}}